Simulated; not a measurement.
{"formula": "CrV3(PO4)6", "space_group": "R3", "property": "magnetic ordering temperature, exchange couplings and magnons", "method": {"name": "r²SCAN+U (U = 1 eV on Cr and 1 eV on V) fit to collinear orders' energies, with a classical Monte Carlo", "program": "The DFT code and UppASD 6.0.2", "known_error": "On oxides and fluorides with a U it was mostly too low, and came within a quarter of the measured ordering temperature for 7 of 9 in our first test but only 1 of 11 in a second, where it gave 0.1 to 2 times the measured one, and it was far too high for a ferromagnetic iodide."}, "notes": ["These values belong to the calculated collinear order, which may well not be the real one, and another order would have others.", "The couplings are from the energies of collinear orders, with the relaxed crystal held. 6 runs were made, in cells of up to 68 atoms. The k-meshes have 24 to 32 points.", "The Curie–Weiss temperature is much rougher than an ordering temperature, and can have the wrong sign where couplings compete.", "A coupling's neighbours are the number of such pairs that an atom of its first site has, on average.", "With the same couplings, quantum spins S would have mean-field and Curie–Weiss temperatures (S + 1)/S times as large as these classical ones.", "With a U the couplings and magnons may still be too strong. Classical spins order too low, which can hide that in the temperature.", "The remaining notes are on the crystal's structure and ground state.", "In our tests on oxides, the gap in r²SCAN with a U missed measured ones by 0.5 eV on average, and was about as often too wide as too narrow.", "r²SCAN+U can choose the wrong magnetic order, or give one to a crystal that really has none."], "caution": "Some of these results are doubtful; see the notes after them.", "values": {"curie_temperature_K": 7.9, "mean_field_temperature_K": 10.0, "curie_weiss_temperature_K": 10.0, "model_keeps_the_order": true, "magnon_bandwidth_meV": 2.3, "mean_spins_with_what_they_induce_μB": {"Cr": 3.0}, "chief_couplings": [{"pair": "Cr–Cr", "distance_Å": 8.3, "neighbours": 6, "J_meV": 0.28}, {"pair": "Cr–Cr", "distance_Å": 8.61, "neighbours": 6, "J_meV": 0.15}]}, "structure": {"cell": {"a": 8.3, "c": 21.454}, "sites": [["Cr", "3a", 0, 0, 0.0016], ["V", "3a", 0, 0, 0.2211], ["V", "3a", 0, 0, 0.4983], ["V", "3a", 0, 0, 0.7168], ["P", "9b", 0.0038, 0.2824, 0.108], ["P", "9b", -0.0023, 0.7198, 0.6093], ["O", "9b", -0.0112, 0.8136, 0.549], ["O", "9b", 0.064, 0.2099, 0.7634], ["O", "9b", 0.0023, 0.8226, 0.2695], ["O", "9b", 0.0708, 0.218, 0.0538], ["O", "9b", 0.1444, 0.4915, 0.1174], ["O", "9b", 0.1864, 0.7409, 0.6164], ["O", "9b", 0.1557, 0.4753, 0.8352], ["O", "9b", 0.192, 0.7315, 0.3313]], "relaxed_in": "r²SCAN+U (U = 1 eV on Cr and 1 eV on V)", "starting_structure": "a calculated one from the Materials Project"}, "ground_state": {"method": "r²SCAN+U", "program": "dft", "energy_above_hull_meV_per_atom": 36, "magnetic_order": "ferromagnetic", "kind_of_order_is_decided_in_this_method": false}, "notes_on_the_results": {"notes": ["They are fitted to E = −Σ J e·e over pairs of unit vectors, so a positive J favours parallel spins. There are 2 couplings, out to 8.6 Å, which take in those of longer bonds. The fit misses the energies by 0.05 meV per spin, where those energies span 1.7 meV per spin. So large a misfit could hide weak couplings that matter, so the results are rough.", "All of one atom's couplings add up to: Cr +2.58 meV.", "In the model this order is stable against every small turn, so no spiral, canting or other order lies lower.", "The order's stiffness depends on distant couplings, which stand in for all longer ones, so the Monte Carlo's figure is rough.", "The magnons are from linear spin-wave theory without anisotropy, and the stiffness D of ħω = Dq² is 20 meV Å², the geometric mean of three principal values that run from 15 to 23. That is an exchange stiffness A of 0.06 pJ/m. But the long waves depend too much on distant couplings for that to be given as a value.", "The remaining notes are on the crystal's structure and ground state.", "The magnetic order is undecided, since the lowest states are too close to rank with confidence. The spins lie 8.3 Å or more apart and hardly couple, so they would be paramagnetic at all but the lowest temperatures."]}, "run_times": {"this_property": ["r²SCAN+U single point, 6 runs (68 atoms, spin-polarised): from 30 s (32 k-points) to 68 s (24 k-points) on 16 vCPUs (AMD EPYC), summing to 5.2 min.", "UppASD, classical Heisenberg Monte Carlo temperature scan with the model's ground state and spin waves (1 spin and 6 couplings per cell, supercells of some thousands of spins): 21 s on 16 vCPUs (AMD EPYC).", "Together these used 89 vCPU-minutes."]}}